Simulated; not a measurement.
{"formula": "HgZnS2", "space_group": "Pmn2_1", "property": "spin–orbit splittings at the band edges", "method": {"name": "r²SCAN with spin–orbit coupling", "program": "dft", "known_error": "In our tests on 11 semiconductors with no atom heavier than tellurium, r²SCAN's split-off energies were typically 5% under the measured ones (in Carrier and Wei, arXiv:cond-mat/0403409), while its gaps are usually too narrow, and its spin splittings have had only one test against measurement (Sakano et al., arXiv:1205.3005)."}, "notes": ["The bands, and so the gap, were made self-consistent with spin–orbit coupling, with no atom moved.", "Coordinates of k are in the reciprocal axes of the conventional cell."], "caution": "Some of these results are doubtful; see the notes after them.", "structure": {"cell": {"a": 3.959, "b": 8.032, "c": 5.66}, "sites": [["Hg", "2a", 0, 0.1402, 0], ["Zn", "2a", 0, 0.6165, 0.0062], ["S", "2a", 0, 0.3956, 0.7342], ["S", "2a", 0, 0.8606, 0.7869]], "relaxed_in": "r²SCAN", "starting_structure": "a calculated one from the Alexandria database"}, "values": {"r²SCAN_gap_without_the_coupling_eV": 0.87, "r²SCAN_gap_with_the_coupling_eV": 0.86, "valence_top_at": "near k = (0, 0.08, 0)", "conduction_bottom_at": "Γ", "valence_spin_splitting_meV": 6, "valence_spin_splitting_coefficient_α_eV_Å": 0.28, "conduction_spin_splitting_meV": 0, "conduction_spin_splitting_coefficient_α_eV_Å": 0.05}, "ground_state": {"method": "r²SCAN", "program": "dft", "energy_above_hull_meV_per_atom": 31, "magnetic_order": "none"}, "notes_on_the_results": {"notes": ["r²SCAN's gap with the coupling, 0.86 eV, is well under HSE06's with spin–orbit coupling, 1.48, which can make the spin splittings many times too large.", "Without the coupling, the valence edge at Γ has three levels within 188 meV. With it, the second pair of levels there lies 113 meV lower than the first, and the third 195 meV lower. The closest fit to one threefold level has a split-off energy of 42 meV. That doesn't count as a value, since unrelated levels can fit so small an energy by chance.", "Without the coupling, the conduction edge isn't a threefold level that lies clear of the other bands, so it gets no split-off energy.", "Spins at the valence edge: the band's two branches lie 6.0 meV apart. The edge lies 0.065 Å⁻¹ from Γ, where time reversal makes them meet, and 1.2 meV higher than the band there. Near Γ they part by 2αk, with a linear coefficient α of 0.28 eV Å along [1 0 0], 0.06 along [0 1 0], and next to nothing at right angles to both. The edge's offset is partly in a direction with less splitting, and parts the levels only as 0.013 Å⁻¹ would at the largest α. The spins keep mostly to one axis, along [0 1 0]. Their component along it makes up 96% of their squared length, with each direction of k weighted by its splitting squared. Rashba's pattern makes up 69% of the spins' squared length, with the same weights.", "Spins at the conduction edge: the band's two branches lie within 1 meV of each other. Near Γ they part by 2αk, with a linear coefficient α of 0.05 eV Å along [1 0 0], under 0.05 along [0 1 0], and next to nothing at right angles to both. The spins circle round the point at right angles to k, in Rashba's pattern. Their component along any one axis makes up at most 84% of their squared length, with each direction of k weighted by its splitting squared. Rashba's pattern makes up 87% of the spins' squared length, with the same weights.", "The remaining notes are on the crystal's structure and ground state.", "Without spin–orbit coupling, a narrow gap in r²SCAN of a compound of Sb, Te, Hg or Tl can be too wide as well as too narrow."]}, "run_times": {"this_property": ["r²SCAN+SOC single point with band energies (8 atoms, 90 k-points, with a search for the band edges over many further k-points): 30 s on 16 vCPUs (AMD EPYC)."]}}